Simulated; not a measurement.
{"formula": "BaScS2F", "space_group": "P4/mmm", "property": "large polarons", "method": {"name": "r²SCAN, by Fröhlich's model and Feynman's solution of it, from the band masses, the Born charges and the vibrations at Γ", "program": "dft", "known_error": "In our tests on six simple semiconductors and halides, the electrons' coupling lay within 20% of the value that follows from measurements in five (listed by Devreese, arXiv:cond-mat/0004497) and was half of it in CuCl (whose measured phonon we took from memory), and holes, edges of d or f bands and compounds of Pb, Bi or Po weren't tested."}, "notes": ["Masses are in electron masses, at the polar phonons' energy from each band edge, and α is the Fröhlich coupling. The model leaves out short-range forces, which can trap a carrier whatever its α.", "The remaining notes are on the crystal's structure and ground state.", "The gap in r²SCAN is typically 20 to 30% too narrow, by our tests."], "structure": {"cell": {"a": 5.106, "c": 4.153}, "sites": [["Ba", "1a", 0, 0, 0], ["Sc", "1d", 0.5, 0.5, 0.5], ["S", "2e", 0, 0.5, 0.5], ["F", "1c", 0.5, 0.5, 0]], "relaxed_in": "r²SCAN", "starting_structure": "a calculated one from the Alexandria database"}, "values": {"electron_frohlich_coupling": 1.92, "electron_polaron_binding_meV": 80, "electron_polaron_mass_m_e": 0.64, "hole_frohlich_coupling": 2.19, "hole_polaron_binding_meV": 91, "hole_polaron_mass_m_e": 0.9, "mean_longitudinal_polar_phonon_meV": 41}, "ground_state": {"method": "r²SCAN", "program": "dft", "energy_above_hull_meV_per_atom": 0, "magnetic_order": "none"}, "notes_on_the_results": {"notes": ["ε∞ is 5.36 and ε₀ is 23.0, and 1/ε∞ − 1/ε₀, as a mean over directions, is 0.144. The longitudinal polar modes that screen most lie between 29 and 57 meV.", "Electrons, at Γ: the conductivity mass is 0.40, and α uses ⟨√m⟩² = 0.48. Summed over the polar modes, α is 1.92, and with a mean phonon of 40 meV the length √(ħ/2mω) is 14.0 Å. The polaron is bound by 79.6 meV, and its mass is 0.64. With the band's anisotropy, the coupling is taken to add to the polaron's mass as α = 2.32 would in a round band. By direction and band, the masses run from about 0.28 to 2.4 or more, so one mass stands for them only roughly.", "Holes, at A: the conductivity mass is 0.55, and α uses ⟨√m⟩² = 0.63. Summed over the polar modes, α is 2.19, and with a mean phonon of 40 meV the length √(ħ/2mω) is 12.2 Å. The polaron is bound by 91.0 meV, and its mass is 0.90. With the band's anisotropy, the coupling is taken to add to the polaron's mass as α = 2.53 would in a round band. By direction and band, the masses run from about 0.39 to 2.5 or more, so one mass stands for them only roughly."]}, "run_times": {"this_property": ["r²SCAN DFPT Γ-point phonons, permittivity and Born charges with their ground state (5 atoms, 128 k-points, 250-point k-mesh for the density and further k-points of its own for the field's response): 66 s on 4 vCPUs (Intel Xeon).", "r²SCAN single point with band energies, 2 runs (5 atoms, 96 k-points, bands at 49 k-points): 9 s each on 4 vCPUs (Intel Xeon).", "Together these used 5.6 vCPU-minutes."]}}